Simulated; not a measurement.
{"formula": "ZrS3", "space_group": "Cmcm", "property": "point defect", "of": {"defect": "As on S's site", "site": ["S", "8g", 0.2015, 0.9118, 0.25]}, "method": {"name": "HSE06 supercell at one k-point, with the atoms held where r²SCAN+rVV10 left them after a search in PBEsol, and corrected for its size", "program": "VASP 6.6.1, with our DFT code for the band gap and the permittivities, and pydefect 0.10.1 for the correction"}, "notes": ["Charges from +3 to −1 were calculated, in a supercell of 48 atoms whose images lie 10.1 Å apart. There, at one mean-value k-point, away from Γ, VASP relaxed 22 defect structures with PBEsol, and then, with r²SCAN+rVV10, the best at each charge that the defect held. A relaxation stops, often at its first step in the second functional, once it is predicted to gain under 4 meV more in the first or 8 meV in the second, and that gain is counted. One that runs out of steps may have up to 50 meV left. The size correction (after Kumagai and Oba) uses a static permittivity of 5.6 to 15.1 by axis. Of two sites it is on the one that is lowest at a charge of −1, by 0.91 eV in PBEsol. Its other charges were started only there, and on another site its levels may differ.", "Only the nearest neighbours are listed, so longer bonds may be left out.", "The remaining notes are on the crystal's structure and ground state.", "The gap in r²SCAN+rVV10 is typically 20 to 30% too narrow, by our tests."], "caution": "Some of these results are doubtful; see the notes after them.", "structure": {"cell": {"a": 5.144, "b": 18.237, "c": 3.637}, "sites": [["Zr", "4c", 0, 0.1742, 0.25], ["S", "4c", 0, 0.7233, 0.25], ["S", "8g", 0.2015, 0.9118, 0.25]], "relaxed_in": "r²SCAN+rVV10", "starting_structure": "a calculated one from the Alexandria database"}, "values": {"host_band_gap_eV": 1.82, "stable_charges": [3, 2, 1, 0, -1], "transition_levels": [{"charges": "+3/+2", "above_valence_band_eV": 0.26, "below_conduction_band_eV": 1.57}, {"charges": "+2/+1", "above_valence_band_eV": 0.35, "below_conduction_band_eV": 1.48}, {"charges": "+1/0", "above_valence_band_eV": 0.82, "below_conduction_band_eV": 1.0}, {"charges": "0/-1", "above_valence_band_eV": 1.23, "below_conduction_band_eV": 0.6}]}, "ground_state": {"method": "r²SCAN+rVV10", "program": "our DFT code", "energy_above_hull_meV_per_atom": 7, "magnetic_order": "none"}, "notes_on_the_results": {"notes": ["VASP then ran HSE06 on five of the defect's structures and on the perfect cell, with the atoms held. Those are the states that were stable in r²SCAN or might become so, and the hybrid hasn't tested any other charge. The valence-band top is the perfect cell's highest level, moved by r²SCAN's step from its k-point to the true top, and the gap of 1.8 eV is HSE06's by our DFT code.", "As the Fermi level rises through the gap, the defect's charge goes from +3 to +2, then +1, then 0, then −1. (+3/+2) lies 0.26 eV above the valence-band top and 1.57 eV below the conduction-band bottom. (+2/+1) lies 0.35 eV above the valence-band top and 1.48 eV below the conduction-band bottom. (+1/0) lies 0.82 eV above the valence-band top and 1.00 eV below the conduction-band bottom. (0/−1) lies 1.23 eV above the valence-band top and 0.60 eV below the conduction-band bottom.", "Counting from the valence-band top, the study from r²SCAN+rVV10's energies, in the same gap, has (+3/+2) at 0.19 eV; (+2/+1) at 0.35 eV; (+1/0) at 0.79 eV; (0/−1) at 1.21 eV.", "At a charge of −1, it has 1 S at 2.27 Å and 2 Zr at 2.71 Å, where S had 1 S at 2.07 Å and 2 Zr at 2.62 Å. At a charge of 0, with one unpaired electron and 47% of the atoms' spin on one As, it has 1 S at 2.21 Å, where S had 1 S at 2.07 Å. At a charge of +1, it has 2 S at 2.22 to 2.44 Å, where S had 1 S at 2.07 Å, and lies 0.9 Å off the site. At a charge of +2, with one unpaired electron and 55% of the atoms' spin on one As, it has 2 S at 2.19 to 2.40 Å, where S had 1 S at 2.07 Å, and lies 1.1 Å off the site. At a charge of +3, it has 3 S at 2.21 to 2.46 Å, where S had 1 S at 2.07 Å, and lies 1.7 Å off the site, and one S atom has moved 1.0 Å towards the defect's site.", "That near the valence-band top, and at so high a charge, (+3/+2) may not lie in the gap at all, given the error of the correction for the cell's size.", "In r²SCAN another spin lay about as low at a charge of +1. The hybrid wasn't run with that spin, so such a charge may be more stable than it seems here.", "The charge +2 is stable by only 0.04 eV, which is within this method's error, so it may not be stable at all.", "The remaining notes are on the crystal's structure and ground state.", "The crystal lies 7 meV per atom above another structure of this formula, one from the Materials Project in space group P2_1/m."], "on_the_method": {"known_error": "Only two deep acceptors' levels were checked, which were 0.06 and 0.13 eV deeper than measured."}}, "run_times": {"this_property": ["Our DFT code, r²SCAN single point, 2 runs (8 atoms): 4 s (60 k-points) and 17 s (200 k-points) on 4 vCPUs.", "Our DFT code, r²SCAN single point with band energies, 2 runs (8 atoms, 60 k-points): 6 s (bands at 4 k-points) and 22 s (bands at 83 k-points) on 4 vCPUs.", "Our DFT code, HSE06 single point with band energies (8 atoms, 96 k-points, bands at 1 k-point): 38 s on 16 vCPUs (AMD EPYC).", "Our DFT code, r²SCAN single point with band energies (8 atoms, 140 k-points, bands at 4 k-points): 6 s on 4 vCPUs (AMD EPYC).", "Our DFT code, r²SCAN DFPT Γ-point phonons, permittivity and Born charges with their ground state (8 atoms, 120 k-points, further k-points of its own for the field's response): 26 s on 16 vCPUs (AMD EPYC).", "pydefect, finite-size charge corrections, 28 runs: 2 to 3 s each on 4 vCPUs, summing to 67 s.", "Its runs, timed or not, include those on the perfect crystal, and the semilocal search for the defect's structures."]}}